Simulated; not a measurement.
{"formula": "Li2Ti2O5", "space_group": "C2/m", "property": "orbital make-up of the electronic states", "method": {"name": "r²SCAN, with Löwdin's projections of the states", "program": "our DFT code", "known_error": "In our tests on 61 crystals, our DFT code and VASP agreed within 0.05 eV on a centre and 1 point on a share nine times in ten, but another choice of orbitals often changes a share by 10 to 60% of itself, and typically moves a centre by 0.1 eV, or by 0.3 for an early metal's d and 0.7 for a metal's p."}, "notes": ["Our DFT code projects the states on free atoms' orbitals, made orthogonal by Löwdin's method, and our own script averages over energy, so counts and shares are approximate.", "A shell's centre is the mean energy of the middle 80% of its filled states, over all its element's atoms, and its marks are the means around their 10% and 90% points. Its count includes its share of the bonds, so a formally empty shell has one too.", "What a shell has below the lowest energy that is counted, as in the 2s bands of N, O and F, is left out, so its count can be short.", "Energies are from the valence-band top, and states are counted down to −12 eV. A shell may have gaps between its marks, so its centre is a mean and needn't be a level. Weight in a distant band can pull a mark far out, and the centre too.", "The shares of the highest filled and the lowest empty state are means over any states that are degenerate with them. Those within 0.3 eV can differ, since a flatter band nearby can outweigh that state.", "The rest of the states lies in shells that aren't named, such as most elements' outer s, or in no orbital, as between the atoms. Most metals' empty p shells aren't projected on, so their neighbours' counts and shares take in part of that weight.", "The remaining notes are on the crystal's structure and ground state.", "In a wide-gap oxide of Ti, V, Nb, Ta, Mo or W, the gap in r²SCAN is typically 0 to 15% below the measured edge of absorption, by our tests."], "caution": "The crystal's structure or ground state is in some doubt; see the notes after the results.", "structure": {"cell": {"a": 12.356, "b": 3.455, "c": 5.317, "beta": 92.32}, "sites": [["Li", "4i", 0.3287, 0, 0.4315], ["Ti", "4i", 0.1448, 0, 0.0775], ["O", "2a", 0, 0, 0], ["O", "4i", 0.1597, 0, 0.4052], ["O", "4i", 0.323, 0, 0.059]], "relaxed_in": "r²SCAN", "starting_structure": "a calculated one from the Alexandria database"}, "values": {"filled_shells": {"Ti 3d": {"electrons_per_atom": 2.0, "centre_eV": -2.6, "lower_mark_eV": -3.8, "upper_mark_eV": -1.1}, "O 2p": {"electrons_per_atom": 5.0, "centre_eV": -1.9, "lower_mark_eV": -3.6, "upper_mark_eV": -0.4}}, "shares_within_0.3_eV_of_the_valence_band_top_percent": {"O 2p": 96, "Ti 3d": 2, "the rest": 2}, "shares_within_0.3_eV_of_the_conduction_band_bottom_percent": {"Ti 3d": 92, "O 2p": 6, "the rest": 2}, "shares_of_the_highest_filled_state_percent": {"O 2p": 98, "the rest": 1}, "shares_of_the_lowest_empty_state_percent": {"Ti 3d": 94, "O 2p": 5, "the rest": 1}}, "ground_state": {"method": "r²SCAN", "program": "our DFT code", "energy_above_hull_meV_per_atom": 75, "magnetic_order": "none"}, "notes_on_the_results": {"notes": ["The remaining notes are on the crystal's structure and ground state.", "Learned potentials relaxed some other structures of this formula and put them higher, and DFT didn't calculate them, so one may still be lower."]}, "run_times": {"this_property": ["Our DFT code, r²SCAN single point with density of states (9 atoms, 320 k-points, 3,179-point k-mesh for the density of states): 24 s on 16 vCPUs (Intel Xeon)."]}}